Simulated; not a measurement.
{"formula": "Ba3Zr2O7", "space_group": "I4/mmm", "property": "doping limits", "method": {"name": "r²SCAN supercells of the charged native defects, at one k-point, corrected for their size, and set against HSE06's band edges", "program": "VASP 6.6.1, with our DFT code for the band edges and the permittivity, and pydefect 0.10.1 for the correction", "known_error": "Where two crystals' limits differed by 0.75 eV or more, the one with the lower value had reached the higher measured carrier density in 26 of 26 p-type pairs, mostly against three oxides, and 36 of 47 n-type ones, and in wide gaps the limits can be too hopeful by 0.7 eV or more."}, "notes": ["The limits are from vacancies of Ba, Zr and O; interstitial Ba, Zr and O; the antisites O on Ba, O on Zr, Ba on O, Zr on O, Zr on Ba and Ba on Zr. Net charges are in brackets, with any spin. With its electrons paired, each is taken at its usual charges, or, if it has none, at growing charges of both signs, up to one that is too great for it, and beyond 4 only as far as its ions' full charges lead. Unpaired electrons are tried where one of those states has a level for them. A listed state needn't be the defect's stable one anywhere in the gap, and at a high charge may include carriers that the host traps beside it. The supercell has 108 atoms, and its images lie 12.6 Å apart. There, at one mean-value k-point, away from Γ, VASP relaxed 101 defect structures with PBEsol, and then, with r²SCAN, each defect's best at each charge that it held. A relaxation stops, often at its first step in the second functional, once it is predicted to gain under 4 meV more in the first or 8 meV in the second, and that gain is counted. One that runs out of steps may have up to 50 meV left. The size correction (after Kumagai and Oba) uses a static permittivity of 24 to 45 by axis.", "A limit is the Fermi level at which the first of these native defects costs nothing, and says nothing of whether a dopant dissolves or is shallow.", "Aligned by the mean electrostatic potential, HSE06's valence-band top lies 0.72 eV below r²SCAN's, and its conduction-band bottom 0.28 eV above r²SCAN's, whose gap is 3.69 eV with the supercell's settings. HSE06 can make a gap this wide too narrow, and both limits too hopeful. In our tests the limits were up to 0.7 eV too hopeful in main-group oxides and nitrides, and the gaps fell shortest in salts, while those of titanates and a tantalate were about right. The chemical potentials are bounded by the crystal's competing phases, calculated in our DFT code with r²SCAN at 0 K, and by O₂ at 1000 K and 1 bar, with free energies from CODATA and the NIST-JANAF tables. Any lower form of its own formula is ignored.", "The remaining notes are on the crystal's structure and ground state.", "The gap in r²SCAN is typically 20 to 30% too narrow, by our tests."], "values": {"host_band_gap_eV": 4.68, "p_type_limit_above_valence_band_eV": 0.99, "n_type_limit_below_conduction_band_eV": -0.44, "growth_for_these_limits": "the best for each doping"}, "structure": {"cell": {"a": 4.204, "c": 21.853}, "sites": [["Ba", "2a", 0, 0, 0], ["Ba", "4e", 0, 0, 0.186], ["Zr", "4e", 0, 0, 0.4027], ["O", "2b", 0, 0, 0.5], ["O", "4e", 0, 0, 0.307], ["O", "8g", 0, 0.5, 0.0962]], "relaxed_in": "r²SCAN", "starting_structure": "a calculated one from the Materials Project"}, "ground_state": {"method": "r²SCAN", "program": "our DFT code", "energy_above_hull_meV_per_atom": 0, "magnetic_order": "none"}, "notes_on_the_results": {"notes": ["p-type limit: 0.99 eV, counted from the valence-band top into the gap. With the Fermi level there, the O vacancy (2+) costs nothing. This is in the growth that favours p-type doping most, with chemical potentials, counted from the elements at 0 K, of −4.60 eV for Ba, −10.08 eV for Zr and −1.10 eV for O, in equilibrium with O₂ gas at 1000 K and 1 bar and solid Ba₄Zr₃O₁₀ from Alexandria.", "In that growth, with the Fermi level at the valence-band top, the formation energies, in the order in which the donors would pin it, are −1.98 eV for the O vacancy (2+), −1.69 eV for Zr on O (6+), −0.58 eV for interstitial Zr (4+), −0.20 eV for Zr on Ba (2+), 0.28 eV for Ba on O (4+), 1.29 eV for Zr on O (5+, spin 1/2), 1.29 eV for interstitial Ba (2+), 2.85 eV for Ba on O (3+, spin 1/2), 4.57 eV for Zr on O (4+), 1.50 eV for the O vacancy (+, spin 1/2), 8.48 eV for Zr on O (3+, spin 1/2), 6.52 eV for Ba on O (2+), 12.66 eV for Zr on O (2+), 6.35 eV for O on Zr (+, spin 1/2) and 10.66 eV for Ba on O (+, spin 1/2). Around the O vacancy (2+), its 2 nearest Zr (at first 2.13 Å away) move about 0.2 Å outwards.", "n-type limit: −0.44 eV, counted from the conduction-band bottom into the gap, and so inside the band. Only with the Fermi level there would the Ba vacancy (2−) cost nothing. In a gap this wide, the error in that edge leaves it open whether n-type doping is hindered. This is in the growth that favours n-type doping most, with chemical potentials, counted from the elements at 0 K, of 0.00 eV for Ba, −0.88 eV for Zr and −5.70 eV for O, in equilibrium with elemental Ba and solid Ba₄Zr₃O₁₀ from Alexandria.", "In that growth, with the Fermi level at the conduction-band bottom, the formation energies, in the order in which the acceptors would pin it, are 0.88 eV for the Ba vacancy (2−), 2.25 eV for the Zr vacancy (4−), 4.70 eV for O on Zr (6−), 1.58 eV for interstitial O (2−), 3.52 eV for O on Ba (4−), 6.68 eV for O on Zr (5−, spin 1/2), 3.48 eV for Ba on Zr (2−), 5.26 eV for the Zr vacancy (3−, spin 1/2), 5.31 eV for O on Ba (3−, spin 1/2), 8.89 eV for O on Zr (4−), 7.17 eV for O on Ba (2−), 11.44 eV for O on Zr (3−, spin 1/2), 7.85 eV for Zr on O (2−), 4.18 eV for interstitial O (−, spin 1/2), 10.08 eV for Ba on O (2−), 6.70 eV for Ba on Zr (−, spin 1/2), 14.08 eV for O on Zr (2−, spin 1), 8.04 eV for Zr on O (−, spin 1/2), 9.90 eV for O on Ba (−, spin 1/2), 10.35 eV for Ba on O (−, spin 1/2) and 17.72 eV for O on Zr (−, spin 3/2). Around the Ba vacancy (2−), its 9 nearest O (at first 2.64 to 2.98 Å away) move about 0.15 Å outwards.", "O on Ba (2+), O on Ba (+), O on Zr (2+) and the Ba vacancy (−) are left out, since each doesn't hold that charge here, and takes electrons from the valence band or from distant atoms. Ba on O (4−), Ba on O (3−), Zr on O (4−) and Zr on O (3−) are left out, since each doesn't hold that charge here, and gives electrons to the conduction band or to distant atoms. Whether a defect holds a charge was tested only in PBEsol or r²SCAN, so a state that is left out might be held with the Fermi level between r²SCAN's band edge and HSE06's. The n-type limit lies beyond r²SCAN's own band edge, so such a state could pin the Fermi level sooner. One of the runs for O on Zr (4−) gave no usable energy, so a cheaper form may have been missed. A hole or an electron in a wide orbital that is made of a band's own states is taken to move with that band's edge from r²SCAN to HSE06. The formation energies above include that change, which is 0.28 eV for Ba on O (−, spin 1/2)."]}, "run_times": {"this_property": ["Our DFT code, r²SCAN single point (12 atoms, 64 k-points): 7 s on 4 vCPUs (Intel Xeon 6975P-C).", "Our DFT code, HSE06 single point with band energies (12 atoms, 25 k-points, bands at 5 k-points): 49 s on 16 vCPUs (AMD EPYC).", "Our DFT code, r²SCAN single point with band energies (12 atoms, 147 k-points, bands at 4 k-points): 11 s on 4 vCPUs (AMD EPYC).", "Our DFT code, r²SCAN DFPT Γ-point phonons, permittivity and Born charges with their ground state (12 atoms, 64 k-points, further k-points of its own for the field's response): 58 s on 4 vCPUs (AMD EPYC).", "pydefect, finite-size charge corrections, 139 runs: 2 to 5 s each on 4 vCPUs, summing to 5.7 min.", "Its runs, timed or not, include those on the perfect crystal, and any on an element, but not those behind its hull of competing phases."]}}